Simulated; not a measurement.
{"material": "amorphous SiO₂/largely crystalline HfO₂ with an oxide layer of 50% B and 50% Pa, at 3.6×10¹⁴ cations/cm²", "family": "thinner and thicker dipole layers between amorphous silica and largely crystalline hafnia", "design": {"dopant": "Pa", "codopant": "B", "share": 50, "cations": 4}, "added_cations_1e14_per_cm2": {"B": 1.81, "Pa": 1.81}, "method": "Learned potentials made this structure. NEP89 quenched the two films, and PET-MAD relaxed them, and then, with every mass set to 25 u, melted the middle of the stack at 5000 K, held it at 3200 K for 4.5 ps, cooled it to 1400 K in 9 ps and then to 100 K, and relaxed it. r²SCAN at 500 eV (PAW, Γ point, dipole correction) then relaxed it for up to 12 steps, towards 0.12 eV/Å. Atoms tagged 0 stayed where the potentials put them, and those tagged 2 moved as one body. The undoped stacks' and crystalline oxides' values were calculated beforehand in the DFT code, with the same PAW files. A threshold shift is the vacuum step of a blank, which is the same stack with a layer of HfO₂, less this stack's. The blank's layer has as many cations as this one. What HSE06 adds to the blank is taken from a blank with eight. No cell was tested for whether bonds still join the silica to the hafnia.", "check_against_measurements": "At this dose the method failed its check. With La, Al and Y, mean shifts from the blank were 0.165 V off, where predicting no shift gives 0.166, though the three came out in the measured order. From the stack with no layer, which wasn't the check's zero, they were 0.05 V off. The measured values were interpolated or scaled from other doses, and the other elements and quantities are unchecked at this one. No measured shift was compared for B. No measured shift was compared for Pa.", "limits": "There is no silicon channel, gate metal or fixed charge, and the layer was put at the interface by hand. The potentials have no explicit long-range electrostatics. PET-MAD's energies favour large dipoles more than r²SCAN's do, so it probably exaggerates differences between layers. The slab's free faces can set its gap. The melt's height is fixed by an assumed volume for each oxide, which the added thickness mostly repeats.", "note": "This is one small glass. Its step scatters from glass to glass by 0.6 to 1.2 V, depending on the layer, so only the mean of many is a prediction. A state's shares are as the DFT code divides it among the atoms, and another division would give other shares.", "zero_of_the_shifts": "The blank only adds HfO₂ to HfO₂, which should shift nothing, yet its vacuum step lies 0.21 ± 0.05 V from that of the stack with no layer, for an unknown cause. So the zero of these shifts is unsure by about that much, and those from the blank were mostly more negative than the measured ones.", "threshold_shift_of_all_cells_V": {"mean": -0.231, "standard_error": 0.065, "cells": 126, "mean_from_the_stack_with_no_layer": -0.014}, "r2SCAN": {"vacuum_step_hafnia_less_silica_eV": -2.047, "slab_gap_eV": 3.545, "highest_filled_state_shares": {"Si": 0.02, "O": 0.81, "Hf": 0.0, "Pa": 0.17, "B": 0.0}, "lowest_empty_state_shares": {"Si": 0.0, "O": 0.13, "Hf": 0.0, "Pa": 0.86, "B": 0.0}, "threshold_shift_V": 0.184, "largest_force_left_eV_per_angstrom": 0.919, "dopants": {"B": {"effective_coordination_number": 2.95, "oxygen_bond_angstrom": 1.368, "share_of_its_oxygens_on_Si": 0.33, "share_of_its_oxygens_on_Hf": 0.5}, "Pa": {"effective_coordination_number": 2.68, "oxygen_bond_angstrom": 1.996, "share_of_its_oxygens_on_Si": 0.5, "share_of_its_oxygens_on_Hf": 0.25}}, "Si_O_Si_bridges": 40, "oxygens_on_one_Si": 16, "O_O_bonds": 0}, "structure_from_the_learned_potentials": {"cell_angstrom": [10.5, 10.5, 28.0], "elements": "Si O Si O O O O O O Si O O O O Si Si O Si O Si O O O O Si O Si Si O O Si O O Si Si Si O O O Si O Si O O O Si Si Si Si O O O O O O O O O O O Si Si O O Si O O Si O O O O Hf O O O O O O O O O O O Hf Hf Hf O Hf O O O O O Hf Hf O O Hf O Hf O O O Hf O O O O Hf Hf O O Hf O O O O Hf Hf O O Hf Hf O O Hf O O Hf O O O Hf Hf O O O Hf O Hf O Hf O O Pa O O O O B O O Pa O B", "tags": "111010101100101011100001100001100000100110101101111001101110001000011100111121222112111212221112212122221211222122212111211211122111122112212222111111111111", "positions_angstrom": [[5.348, 8.239, 11.806], [10.094, 1.304, 10.258], [2.292, 6.455, 15.536], [9.895, 1.526, 6.262], [2.513, 4.459, 11.87], [2.95, 8.216, 5.54], [9.693, 10.027, 12.423], [3.954, 6.67, 8.964], [10.118, 4.418, 11.09], [8.53, 1.658, 10.609], [7.539, 0.433, 5.493], [5.524, 9.154, 5.464], [2.86, 5.492, 16.735], [8.316, 4.594, 7.905], [6.297, 9.704, 14.191], [4.426, 3.384, 8.787], [1.342, 5.509, 14.651], [7.294, 4.266, 9.116], [1.962, 2.225, 10.608], [0.412, 2.685, 6.804], [1.203, 8.597, 7.451], [1.874, 0.763, 8.429], [1.94, 2.366, 6.388], [7.333, 5.511, 10.146], [7.373, 5.96, 11.699], [10.326, 4.081, 6.24], [7.068, 9.426, 5.935], [8.041, 10.284, 8.534], [0.317, 2.795, 8.433], [5.263, 8.608, 10.216], [3.198, 2.167, 14.25], [9.375, 7.399, 7.485], [2.1, 6.208, 7.034], [9.219, 7.242, 5.867], [4.06, 9.236, 6.194], [2.875, 1.327, 7.239], [8.464, 2.11, 12.184], [3.12, 4.274, 8.459], [8.546, 5.795, 5.542], [8.328, 3.359, 13.247], [6.396, 0.809, 14.163], [1.636, 7.568, 6.261], [6.364, 9.186, 12.661], [5.764, 4.244, 8.434], [7.752, 2.914, 9.893], [3.132, 3.042, 11.385], [8.265, 1.59, 6.37], [4.046, 8.259, 9.208], [1.394, 7.631, 10.432], [4.409, 3.109, 10.38], [7.823, 0.196, 10.118], [0.289, 7.352, 5.335], [3.415, 0.221, 6.195], [8.618, 6.969, 12.042], [2.627, 8.596, 9.978], [9.588, 9.929, 8.198], [5.952, 6.739, 11.984], [3.658, 2.312, 12.704], [4.233, 2.967, 15.238], [7.849, 1.303, 7.949], [10.303, 8.498, 8.248], [2.657, 5.803, 8.508], [1.585, 6.163, 9.699], [7.112, 9.356, 7.567], [8.732, 4.411, 6.361], [4.313, 8.902, 7.745], [8.168, 8.371, 5.333], [0.94, 1.72, 9.467], [3.126, 0.574, 14.452], [0.014, 8.201, 9.811], [4.19, 2.051, 7.885], [7.878, 3.098, 5.868], [4.642, 9.608, 17.225], [4.194, 5.602, 19.043], [0.757, 8.216, 18.7], [9.438, 6.785, 14.639], [0.824, 4.051, 22.666], [4.542, 2.778, 18.352], [4.325, 4.052, 22.666], [0.825, 9.301, 22.666], [9.577, 1.642, 20.657], [4.36, 0.307, 18.976], [10.061, 2.655, 16.964], [7.825, 9.3, 22.666], [7.868, 9.788, 16.83], [3.007, 9.161, 14.057], [5.931, 6.646, 18.388], [4.326, 9.3, 22.666], [2.481, 6.752, 18.535], [6.076, 9.618, 20.846], [6.074, 1.644, 20.657], [9.576, 9.617, 20.846], [6.428, 8.448, 17.54], [4.946, 9.292, 15.084], [4.265, 4.051, 16.864], [2.575, 8.15, 22.237], [4.322, 6.86, 22.604], [3.889, 8.604, 12.41], [9.576, 2.9, 22.239], [8.152, 0.986, 15.763], [4.326, 5.485, 21.136], [7.828, 4.051, 22.667], [7.828, 6.859, 22.607], [4.327, 1.61, 22.613], [9.75, 6.703, 18.546], [2.575, 4.369, 20.848], [0.989, 9.108, 14.785], [2.632, 10.348, 17.116], [9.576, 4.364, 20.844], [6.076, 2.9, 22.24], [9.576, 8.149, 22.237], [4.047, 7.965, 18.165], [0.826, 6.858, 22.61], [4.327, 0.238, 21.141], [2.57, 6.896, 20.653], [2.206, 3.034, 17.218], [0.826, 1.61, 22.612], [0.874, 0.857, 19.003], [0.651, 3.733, 15.861], [0.891, 9.318, 16.947], [2.577, 1.648, 20.658], [7.455, 2.861, 14.506], [9.445, 1.595, 18.47], [2.576, 2.902, 22.241], [1.572, 7.404, 16.641], [3.325, 7.284, 14.708], [2.679, 1.538, 18.46], [6.077, 4.368, 20.848], [6.076, 6.893, 20.654], [6.263, 1.734, 18.615], [7.845, 6.093, 18.951], [9.791, 3.83, 13.897], [7.827, 2.837, 18.576], [7.827, 0.235, 21.139], [0.825, 5.487, 21.137], [5.768, 5.344, 16.939], [0.834, 5.566, 19.019], [7.826, 1.609, 22.608], [0.827, 0.237, 21.14], [7.627, 9.045, 14.892], [7.828, 5.484, 21.137], [9.579, 6.893, 20.655], [6.076, 8.15, 22.236], [2.577, 9.621, 20.849], [7.828, 0.262, 18.94], [0.573, 5.11, 12.492], [7.554, 4.646, 12.632], [1.075, 7.449, 12.028], [1.71, 2.798, 14.481], [9.748, 10.34, 17.304], [9.504, 6.69, 15.983], [9.231, 7.828, 16.806], [9.92, 5.587, 16.685], [9.598, 8.464, 13.322], [6.08, 0.479, 17.026], [7.343, 1.546, 14.842]]}, "structure_after_r2SCAN": {"cell_angstrom": [10.5, 10.5, 28.0], "elements": "Si O Si O O O O O O Si O O O O Si Si O Si O Si O O O O Si O Si Si O O Si O O Si Si Si O O O Si O Si O O O Si Si Si Si O O O O O O O O O O O Si Si O O Si O O Si O O O O Hf O O O O O O O O O O O Hf Hf Hf O Hf O O O O O Hf Hf O O Hf O Hf O O O Hf O O O O Hf Hf O O Hf O O O O Hf Hf O O Hf Hf O O Hf O O Hf O O O Hf Hf O O O Hf O Hf O Hf O O Pa O O O O B O O Pa O B", "tags": "111010101100101011100001100001100000100110101101111001101110001000011100111121222112111212221112212122221211222122212111211211122111122112212222111111111111", "positions_angstrom": [[5.514, 7.989, 11.714], [10.067, 1.228, 10.221], [2.407, 5.801, 15.351], [9.895, 1.526, 6.262], [2.452, 4.31, 11.755], [2.95, 8.216, 5.54], [9.766, 9.938, 12.695], [3.954, 6.67, 8.964], [10.086, 4.104, 10.94], [8.504, 1.566, 10.583], [7.539, 0.433, 5.493], [5.524, 9.154, 5.464], [2.732, 4.54, 16.367], [8.316, 4.594, 7.905], [6.284, 9.483, 14.066], [4.426, 3.384, 8.787], [1.553, 5.035, 14.269], [7.3, 4.18, 9.096], [1.959, 2.063, 10.623], [0.412, 2.685, 6.804], [1.203, 8.597, 7.451], [1.874, 0.763, 8.429], [1.94, 2.366, 6.388], [7.378, 5.354, 10.189], [7.638, 5.713, 11.73], [10.326, 4.081, 6.24], [7.068, 9.426, 5.935], [8.041, 10.284, 8.534], [0.317, 2.795, 8.433], [5.401, 8.436, 10.152], [3.194, 1.498, 13.985], [9.375, 7.399, 7.485], [2.1, 6.208, 7.034], [9.219, 7.242, 5.867], [4.06, 9.236, 6.194], [2.875, 1.327, 7.239], [8.379, 1.87, 12.174], [3.12, 4.274, 8.459], [8.546, 5.795, 5.542], [8.468, 3.037, 13.292], [6.528, 0.543, 14.326], [1.636, 7.568, 6.261], [6.251, 9.236, 12.478], [5.764, 4.244, 8.434], [7.716, 2.824, 9.889], [3.138, 2.908, 11.336], [8.265, 1.59, 6.37], [4.107, 8.242, 9.199], [1.48, 7.68, 10.44], [4.42, 3.06, 10.359], [7.788, 0.122, 10.109], [0.289, 7.352, 5.335], [3.415, 0.221, 6.195], [9.014, 6.599, 11.9], [2.71, 8.644, 9.979], [9.588, 9.929, 8.198], [6.367, 6.662, 12.107], [3.749, 2.175, 12.615], [4.225, 1.92, 15.183], [7.849, 1.303, 7.949], [10.303, 8.498, 8.248], [2.657, 5.803, 8.508], [1.611, 6.186, 9.734], [7.112, 9.356, 7.567], [8.732, 4.411, 6.361], [4.313, 8.902, 7.745], [8.168, 8.371, 5.333], [0.917, 1.687, 9.451], [2.985, -0.094, 13.68], [0.082, 8.226, 9.82], [4.19, 2.051, 7.885], [7.878, 3.098, 5.868], [4.53, 8.412, 16.806], [4.112, 4.408, 18.659], [0.663, 7.195, 18.53], [9.6, 6.27, 14.367], [0.794, 2.801, 22.295], [4.598, 1.618, 18.078], [4.295, 2.801, 22.295], [0.794, 8.05, 22.296], [9.546, 0.392, 20.286], [4.303, -0.9, 18.631], [10.128, 2.004, 16.74], [7.795, 8.049, 22.295], [7.766, 8.736, 16.665], [2.98, 8.485, 13.78], [5.912, 5.54, 18.05], [4.296, 8.049, 22.295], [2.416, 5.73, 18.253], [6.046, 8.367, 20.476], [6.043, 0.394, 20.286], [9.546, 8.366, 20.475], [6.391, 7.238, 17.044], [4.897, 8.883, 14.712], [4.167, 3.058, 16.777], [2.544, 6.899, 21.866], [4.292, 5.609, 22.233], [4.0, 7.782, 12.268], [9.546, 1.65, 21.868], [7.79, 0.702, 16.327], [4.296, 4.234, 20.765], [7.797, 2.8, 22.296], [7.798, 5.608, 22.236], [4.296, 0.36, 22.243], [9.712, 5.67, 18.23], [2.545, 3.119, 20.477], [1.039, 8.356, 14.673], [2.672, 9.408, 16.664], [9.546, 3.114, 20.473], [6.046, 1.649, 21.869], [9.546, 6.899, 21.867], [4.059, 6.845, 17.98], [0.795, 5.608, 22.24], [4.297, -1.013, 20.77], [2.539, 5.645, 20.282], [2.232, 2.12, 17.163], [0.796, 0.359, 22.241], [0.851, -0.396, 18.462], [0.771, 3.137, 15.694], [0.827, 8.504, 16.86], [2.547, 0.397, 20.288], [7.814, 2.472, 14.668], [9.378, 0.722, 17.937], [2.545, 1.651, 21.87], [1.538, 6.566, 16.488], [3.599, 6.852, 15.066], [2.73, 0.442, 18.13], [6.046, 3.117, 20.478], [6.046, 5.642, 20.284], [6.335, 0.628, 18.243], [7.828, 4.994, 18.575], [9.998, 3.428, 13.749], [7.839, 1.798, 18.7], [7.796, -1.016, 20.768], [0.795, 4.236, 20.766], [5.739, 4.257, 16.624], [0.787, 4.467, 18.619], [7.795, 0.358, 22.238], [0.797, -1.013, 20.769], [7.62, 8.675, 14.634], [7.798, 4.234, 20.766], [9.548, 5.642, 20.284], [6.045, 6.9, 21.866], [2.546, 8.371, 20.478], [7.852, -0.901, 18.596], [0.501, 4.937, 12.285], [7.761, 4.418, 12.731], [1.258, 7.524, 12.068], [1.75, 2.105, 14.399], [9.661, 9.534, 16.589], [9.558, 5.977, 15.654], [9.167, 6.952, 16.608], [9.944, 4.818, 16.273], [9.687, 8.261, 13.347], [5.994, -0.759, 16.775], [7.394, 1.248, 15.111]]}, "run_times": ["melt and quench of 2 cells with the learned potential PET-MAD, 64 runs (156 atoms): 2,902 to 4,770 s each on 4 vCPUs (AMD EPYC).", "r²SCAN relaxation, 127 runs (156 atoms): 248 to 3,036 s each on 16 vCPUs (AMD EPYC, Intel Xeon).", "HSE06 single point, 4 runs (156 atoms): 382 to 562 s each on 16 vCPUs (AMD EPYC)."]}